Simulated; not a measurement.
{"material": "amorphous Ge₅₀Te₅₀", "family": "selector and phase-change alloys", "design": {"base": "Ge", "second": "Te", "second_percent": 50, "third": null, "third_percent": 0, "fourth": null, "fourth_percent": 0}, "nominal_atomic_percent": {"Ge": 50.0, "Te": 50.0}, "method": "One cell of this glass, which learned potentials quenched from the melt and DFT then relaxed. One cell's values scatter about the glass's. The melts were cooled under a load, which was chosen to bring six trial glasses near their measured densities. So fast a quench leaves more disorder than a real glass has, and the composition may really crystallise or unmix. VASP then calculated the cells in r²SCAN+rVV10 at one k-point, without spin. A learned potential proposes how the ions follow a strain or a field, and directions in which it slides are pinned. That can leave one cell's modulus a fifth too high. The moduli are Voigt's averages, an upper bound. Neighbours are counted within 0.4 Å of the sum of their covalent radii but not across four-membered rings, and their means are over the atoms. The mean bond length averages each kind of bond's median. The formation energy is from the elements' crystals and molecules, with no correction. The electrons' responses are plain r²SCAN's. The spectrum is of independent electrons on a finer mesh, with the empty bands raised by HSE06's shift. Tauc's line is fitted where α is 100,000 to 400,000 per cm. The index is at 1550 nm, from that spectrum alone. The index leaves out the defects' absorption, below the Tauc gap or under 0.25 eV in r²SCAN. A nearly gapless cell's index can be a fifth from the others'.", "check_against_measurements": {"summary": "Against measurements on chalcogenide films and glasses, this method's mean error, and its root-mean-square error in a change, were: density 3% low and 4% (32 cases, and 1 with no value); Young's modulus 14% low and 20% (32 cases); index 7% high and 11% (18 cases); dielectric constant κ 4% high and 24% (8 cases, and 2 with no value); Tauc gap 22% low and 29% (27 cases). Over amorphous materials of all sorts, they were 1% high and 2% for 50 bond lengths, and 1% high and 13% for 53 coordination numbers. Between like materials the Tauc gap did no better than predicting no change. There were too few cases to judge dielectric constant κ. No formation energy or thermal conductivity was compared.", "properties": {"density": {"bar": "met", "least_change_taken_as_resolved": "10%"}, "Young's modulus": {"bar": "missed, with an error in a change of 20%, against a bar of 13% and 44% for predicting no change", "least_change_taken_as_resolved": "22%"}, "refractive index": {"bar": "missed, with an error in a change of 11%, against a bar of 3.5% and 22% for predicting no change", "least_change_taken_as_resolved": "13%"}, "mean bond length": {"bar": "missed, with an error in a change of 2.7% among films, against a bar of 2% and 22% for predicting no change", "least_change_taken_as_resolved": "4%"}, "mean coordination number": {"bar": "missed, with an error in a change of 13% (15% among films), against a bar of 10% and 69% for predicting no change", "least_change_taken_as_resolved": "17%"}}, "failed": {"Tauc gap, between like materials": "an error in a change of 29%, against a bar of 9% and 24% for predicting no change"}}, "atoms_in_the_cell": {"Ge": 50, "Te": 50}, "density_g_per_cm3": 5.41, "youngs_modulus_gpa": 23.865, "mean_coordination": 3.04, "mean_bond_length_angstrom": 2.694, "formation_energy_ev_per_atom": 0.066, "static_dielectric_constant": 29.518, "refractive_index": 4.776, "tauc_gap_ev": 0.405, "bulk_modulus_gpa": 19.957, "shear_modulus_gpa": 9.174, "electronic_dielectric_constant": 16.95, "hse06_gap_between_levels_at_gamma_ev": 0.834, "failures": [], "structure_from_the_learned_potential": {"cubic_cell_side_angstrom": 14.516, "positions_angstrom": {"Ge": [[2.794, 5.813, 9.186], [11.529, 1.202, 1.157], [10.681, 0.678, 11.752], [11.862, 1.64, 5.388], [0.736, 14.49, 0.822], [9.082, 8.552, 9.944], [12.877, 2.888, 9.332], [4.404, 12.378, 10.337], [5.695, 5.303, 6.504], [9.28, 11.165, 12.316], [3.283, 3.215, 12.802], [9.662, 2.782, 1.757], [4.142, 6.955, 3.012], [8.183, 14.068, 14.465], [7.851, 7.901, 3.057], [6.411, 7.53, 7.526], [10.552, 10.227, 4.577], [4.96, 13.541, 5.335], [9.999, 3.071, 11.554], [1.607, 6.298, 4.485], [0.408, 6.172, 9.908], [3.392, 11.041, 3.259], [2.859, 7.486, 13.07], [0.279, 3.306, 7.754], [3.262, 5.092, 1.444], [8.452, 13.395, 4.99], [13.966, 7.806, 8.22], [6.884, 5.766, 14.169], [13.65, 3.753, 2.773], [4.929, 1.637, 7.52], [0.549, 7.592, 2.429], [13.376, 9.066, 5.042], [5.29, 8.879, 10.894], [0.788, 7.871, 11.656], [3.86, 12.874, 14.304], [8.066, 1.778, 5.409], [11.286, 6.884, 11.622], [2.535, 0.477, 8.001], [13.148, 10.963, 11.646], [11.458, 8.751, 8.319], [11.913, 7.028, 4.715], [5.958, 6.618, 11.814], [6.897, 10.08, 4.018], [0.733, 0.328, 11.476], [11.914, 0.128, 3.354], [7.171, 0.494, 12.427], [10.603, 14.188, 14.009], [10.94, 6.533, 2.399], [9.212, 5.135, 0.963], [1.906, 0.543, 4.253]], "Te": [[11.064, 11.148, 10.004], [0.623, 9.662, 9.74], [5.187, 3.669, 0.286], [1.773, 13.031, 9.677], [7.476, 3.096, 12.103], [3.999, 8.161, 8.631], [10.448, 3.8, 9.118], [5.911, 5.072, 3.926], [13.294, 6.013, 1.188], [7.13, 10.407, 9.851], [5.958, 7.918, 1.094], [3.718, 10.453, 12.201], [7.254, 3.366, 7.469], [5.911, 12.426, 3.075], [4.669, 1.563, 4.81], [13.794, 4.306, 11.352], [1.175, 8.516, 6.184], [6.261, 13.732, 7.564], [12.716, 0.288, 10.115], [10.285, 12.576, 3.083], [7.597, 6.273, 9.687], [3.124, 4.596, 6.889], [13.675, 5.157, 5.285], [1.655, 5.153, 13.831], [2.146, 8.813, 0.734], [1.128, 12.589, 13.629], [7.669, 1.071, 2.0], [8.366, 10.833, 6.103], [10.039, 7.234, 6.431], [9.995, 8.865, 1.687], [4.611, 9.295, 5.019], [12.372, 10.859, 6.655], [13.755, 2.027, 0.027], [14.224, 13.501, 3.037], [0.218, 0.874, 6.616], [11.504, 11.783, 14.008], [4.575, 14.514, 12.112], [8.683, 13.972, 10.566], [1.859, 2.343, 9.792], [3.198, 0.55, 1.416], [1.813, 3.579, 3.081], [4.528, 4.568, 10.749], [2.536, 12.554, 5.454], [13.953, 9.942, 2.704], [7.226, 11.726, 14.431], [9.172, 8.347, 12.638], [13.063, 8.456, 12.987], [10.046, 3.443, 4.297], [10.986, 4.748, 13.435], [10.011, 0.278, 6.807]]}}, "structure_relaxed_by_dft": {"cubic_cell_side_angstrom": 14.538, "positions_angstrom": {"Ge": [[2.822, 5.681, 9.193], [11.471, 1.26, 1.133], [10.709, 0.722, 11.788], [11.834, 1.821, 5.332], [0.713, 0.088, 0.814], [9.039, 8.556, 9.92], [12.863, 2.873, 9.281], [4.371, 12.324, 10.28], [5.679, 5.27, 6.515], [9.384, 11.265, 12.331], [3.243, 3.212, 12.9], [9.583, 2.849, 1.688], [4.19, 7.011, 3.128], [8.13, 14.064, 14.429], [7.938, 7.953, 3.003], [6.425, 7.503, 7.55], [10.721, 10.292, 4.554], [4.997, 13.446, 5.358], [10.009, 3.115, 11.614], [1.644, 6.206, 4.526], [0.449, 6.123, 9.888], [3.436, 11.007, 3.229], [2.921, 7.511, 13.01], [0.285, 3.14, 7.688], [3.154, 5.151, 1.498], [8.504, 13.446, 5.0], [13.917, 7.647, 8.158], [6.845, 5.861, 14.212], [13.621, 3.76, 2.798], [4.913, 1.607, 7.645], [0.727, 7.648, 2.437], [13.539, 9.08, 5.107], [5.292, 8.888, 10.863], [0.84, 7.882, 11.593], [3.806, 12.98, 14.158], [8.019, 1.715, 5.452], [11.312, 6.974, 11.605], [2.511, 0.296, 8.078], [13.248, 10.942, 11.625], [11.48, 8.726, 8.369], [11.98, 7.112, 4.751], [5.879, 6.649, 11.868], [7.029, 10.12, 4.009], [0.731, 0.41, 11.668], [11.912, 0.246, 3.349], [7.152, 0.493, 12.376], [10.576, 14.206, 14.022], [11.042, 6.556, 2.456], [9.212, 5.252, 0.925], [1.783, 0.477, 4.416]], "Te": [[11.086, 11.192, 10.08], [0.462, 9.659, 9.637], [5.157, 3.734, 0.335], [1.702, 12.998, 9.933], [7.543, 3.108, 12.414], [3.97, 8.055, 8.647], [10.451, 3.85, 9.159], [5.954, 5.093, 3.924], [13.404, 6.05, 1.255], [7.036, 10.387, 9.63], [5.904, 7.989, 1.124], [3.761, 10.456, 12.202], [7.176, 3.306, 7.527], [5.981, 12.428, 2.993], [4.614, 1.475, 4.928], [13.757, 4.304, 11.302], [1.286, 8.358, 6.232], [6.303, 13.74, 7.625], [12.788, 0.315, 10.214], [10.345, 12.643, 3.121], [7.594, 6.249, 9.761], [3.148, 4.476, 6.872], [13.687, 5.151, 5.292], [1.63, 5.232, 13.793], [2.106, 8.954, 0.57], [1.032, 12.648, 13.709], [7.662, 1.04, 1.966], [8.518, 10.886, 6.099], [10.106, 7.199, 6.515], [10.11, 8.914, 1.683], [4.745, 9.404, 5.063], [12.5, 10.86, 6.712], [13.67, 2.057, 14.457], [14.208, 13.587, 2.99], [0.118, 0.624, 6.696], [11.531, 11.811, 14.066], [4.595, 0.072, 11.866], [8.667, 14.207, 10.434], [1.824, 2.282, 9.778], [3.224, 0.562, 1.342], [1.749, 3.363, 2.944], [4.545, 4.5, 10.83], [2.515, 12.465, 5.441], [14.074, 9.979, 2.743], [7.162, 11.708, 0.04], [9.167, 8.484, 12.621], [13.147, 8.441, 13.005], [9.884, 3.493, 4.282], [11.015, 4.823, 13.45], [10.099, 0.316, 6.789]]}}, "run_times": ["melt and quench on a learned NEP in LAMMPS, and an anneal on PET-MAD-S 1.6, 6 runs (100 atoms): 728 to 1,445 s each on 4 vCPUs (AMD EPYC, Intel Xeon).", "r²SCAN+rVV10 relaxation in VASP, 6 runs (100 atoms): 580 to 1,070 s each on 16 vCPUs (AMD EPYC, Intel Xeon).", "r²SCAN response to a field in VASP, 2 runs (100 atoms): 2,903 to 3,787 s each on 16 vCPUs (AMD EPYC).", "r²SCAN+rVV10 force constants in VASP, 2 runs (100 atoms): 477 to 485 s each on 16 vCPUs (AMD EPYC, Intel Xeon).", "r²SCAN+rVV10 elastic constants in VASP, 6 runs (100 atoms): 904 to 1,262 s each on 16 vCPUs (AMD EPYC).", "HSE06 levels in VASP, 4 runs (100 atoms): 164 to 262 s each on 16 vCPUs (AMD EPYC, Intel Xeon).", "r²SCAN optical spectrum in VASP, 4 runs (100 atoms): 359 to 683 s each on 16 vCPUs (AMD EPYC).", "r²SCAN response to a field in VASP, with no result, 2 runs: 55 to 147 s each on 16 vCPUs (AMD EPYC, Intel Xeon)."]}